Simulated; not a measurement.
{"film": "amorphous In–Ga–Zn oxide (In:Ga:Zn = 5:1:3)", "defect": "one F in place of an O", "series": "F atoms in place of O in amorphous In–Ga–Zn oxide (In:Ga:Zn = 5:1:3), from site to site", "method": "Plane-wave PAW DFT in our DFT code, at the one k-point (¼, ¼, ¼) and at the film's own fixed lattice. r²SCAN found the structures, with the middle of a smooth cutoff at 330 eV in the searches and then at 540 eV. HSE06, DD-PBE0 and HISS are single points at those structures, at 510 eV. DD-PBE0 has 1/ε∞ = 0.255 of exact exchange, by the film's calculated ε∞, and HISS is a double range-separated hybrid. An even number of electrons was relaxed without spin, and then tested for a lower magnetic state in r²SCAN, but not in the hybrids. \"HSE06, relaxed\" is no single point, but has each structure converged again in HSE06. At each charge DFT relaxed starting structures about the site. Where a first round of those gave a form of the wanted sort, with an even number of electrons, a learned potential proposed more. The lowest form of that sort was taken, which needn't be the lowest in the cell. Where hops were searched, it then settled, step by step, into any lower minimum that it reaches with its charge kept, either over less than 0.2 eV or, if that minimum is no hop away, by a way no higher than its lowest hop. The film wasn't annealed about it. At +1 it's the ion F⁻ at the chosen O's site, or within 2.5 Å of it. At −1, r²SCAN searched for a form that traps two further electrons on metals, of which one lies within 4.2 Å of that site or of the ion. Where there is none, or the level (+1/−1) lies over the conduction edge, it's a shallow donor as far as this search shows, and any such trap is at most metastable. Its starts had the ion at or beside its site, so that form and level are for an ion that has had no time to diffuse away. Parting into a neutral vacancy and a distant ion is often lower, and is estimated apart, where both were calculated. That adds the vacancy's formation energy to that of the added ion that is its cell's lowest in r²SCAN, with no interaction or barrier. Charge 0 wasn't searched, since all three traps of one electron that we tested gave it to the band in a larger cell. A formation energy has the Fermi level at the same method's conduction edge, counts F from ½F₂ and O from ½O₂ at rest, and has Kumagai and Oba's correction for a charge's images. A level (q/q′) is the Fermi level at which those charges' lowest forms tie. Unless they say otherwise, levels are counted from the same method's conduction edge in the perfect cell, with its atoms at rest, so a positive one is in the band. The valence edge is that cell's highest filled level, and a level under it means that the holes would rather be in the band. Two charges' forms may lie at different places, and what is calculated from both then includes the energy of that move. The edges are from a 2×2×2 mesh through Γ. Electrons that spread over more than a quarter of the atoms are the band's, and give no value. Atoms' charges and spins, lengths and harmonic wavenumbers are r²SCAN's, the last with all but the defect's own atoms held. A free energy adds the ideal gases, those atoms' modes and an O₂'s spin states, less the chosen O's three modes for each O of the film that those atoms include or replace, and no other change in the film's vibrations or edges. To see whether the glass itself had relaxed, each of r²SCAN's forms was undone and relaxed, which can miss a gain. A form one hop away wasn't, and may include one. It's the end of a hop that was recorded, and others may end lower. In, Ga and Zn count as bonded to O, F or N within 2.65, 2.35 and 2.5 Å, and to Cl within 0.35 more. Two anions are bonded within 2.1 Å, or 2.3 with Cl. A metal's count of O leaves out an added O₂. Its bond to O is broken or made if it passes that length by 0.15 Å on both sides. Coordinates are in Å from the middle of the defect's anions, or from the O that has most of a lone hole, as are a form's distances to the chosen site and to other forms. The film's change leaves out any atom that is added or taken out, with its bonds.", "film's_making": "The film is modelled by 6 cubic, periodic and stoichiometric cells of 168 atoms, with no surface and no hydrogen of their own. A learned potential cooled each from a melt, at 10 K/ps from 1,900 to 700 K, at no pressure. 2 more of this film's cells were dropped for beginning to crystallise. r²SCAN relaxed the cells to zero pressure, though a cube keeps a shear stress of about 1 GPa, and aged them: it put a vacancy (neutral, and +2) or a proton at each O, or a hydride beside each metal atom, relaxed, undid that and relaxed again, and kept any form that was over 0.04 eV lower with no O–O or metal–metal bond. A wider search can still find lower ones. A sputtered or ALD film isn't made so, and its structure may differ.", "known_errors": "At 30 sites of ten such defects in three compositions, r²SCAN's search was repeated with up to twice the starts and other random shakes. Of their 55 forms, 51 kept their energy within 0.05 eV. The other four differed by 0.3 to 0.5 eV (20 to 35% of r²SCAN's mean gap), two each way, so a search can miss a lower form. The two that fell were among the five traps beside F or Cl, so the level (+1/−1) may well be too high, there by 0.15 eV. In cells four times as large, relaxed again in r²SCAN at the lower cutoff and with no new search, 55 formation energies moved by 0.13 eV, and 39 levels by 0.12 (root mean squares; both about 9% of that gap). Those of charged added O, of two holes and of two trapped electrons moved by up to 0.5. At the same structures, 16 r²SCAN levels differed in VASP by 0.04 eV, and 47 formation energies by 0.08 (root mean squares; 3 and 6% of that gap). From each method's conduction edge, 27 two-electron levels of added O, and of N, F or Cl in an O's place, lay on average 0.60 eV higher in r²SCAN than in the RPA with G₀W₀'s edge, and 0.42 higher in HSE06 (20 and 14% of G₀W₀'s gap). DD-PBE0's and HISS's differed from the RPA's by 2 and 4% of it (root mean squares).", "lab_check": "No energy or level of this defect in an amorphous film was compared with a measurement, so those and their trends with composition are unchecked. In crystals, the enthalpies of making ZnF₂ and GaF₃ from their metals' oxides and F₂, with O₂ given off, were compared with measured ones, at 298 K and with r²SCAN's harmonic modes. HSE06's were 2.5% off (0.05 eV for each F; a root mean square), within our bar of 0.2 eV, r²SCAN's and DD-PBE0's 3%, and HISS's 6%. In crystalline In₂O₃ and ZnO, r²SCAN's search found no form that traps further electrons. That agrees with measured films of In₂O₃ and (Mg,Zn)O, in which F is a shallow donor, though most of their F gives no carrier. HSE06's gap of amorphous InGaZnO₄ is 21% under measured ones, and DD-PBE0's and HISS's are 8 to 9% over.", "cell": {"atoms": "In40 Ga8 Zn24 O96", "side_Å": 12.89, "film's_density_g/cm³": 6.31}, "site": "cell 6, site 122 (In2Zn2), an O that was chosen at random, apart from its cell's others", "that_O_in_the_perfect_film": {"its_metals_(and_how_many_O_each_has)": "Zn at 1.90 Å (4 O), Zn at 2.10 Å (4 O), In at 2.11 Å (6 O), In at 2.15 Å (6 O)", "Bader_charge_e": -1.28, "electron's_potential_energy_over_the_mean_at_O_eV": -0.27, "atoms_within_3.5_Å_of_it_xyz": "O 0.00 0.00 0.00; Zn 1.34 -0.65 1.19; Zn -1.48 0.87 1.20; In 0.67 1.09 -1.67; In -1.27 -1.44 -0.96; O -1.09 2.32 -1.05; O -2.82 -0.10 -0.03; O -1.45 0.08 -2.56; O -0.90 -2.79 0.67; O 1.74 0.95 2.33; O 3.00 -0.70 0.13; O 0.49 -2.55 -1.78; O -1.51 -0.20 2.84; O 2.34 2.13 -0.78; O 1.23 -1.85 2.65; Zn 3.12 1.26 0.88"}, "cell's_gap_eV": {"r²SCAN": 1.07, "HSE06": 2.14, "DD-PBE0": 2.88, "HISS": 3.07, "HSE06, relaxed": 2.16}, "calculated_static_permittivity_in_the_correction": 14.3, "charges": [{"charge": "+1", "starting_structures": "26", "it_is": "a fluoride ion", "its_anions": [{"atom": "F", "its_metals_(and_how_many_O_each_has)": "Zn at 2.00 Å (3 O), In at 2.19 Å (5 O), In at 2.24 Å (5 O)", "Bader_charge_e": -0.79}], "from_the_chosen_site_Å": 0.25, "film's_change": {"furthest_move": "Zn by 0.66 Å", "move_over_0.5_Å": "1 Zn and 2 O", "bonds_broken": "1 In–O", "bonds_made": "1 In–O and 1 Zn–O"}, "atoms_within_3.5_Å_xyz": "F 0.00 0.00 0.00; Zn 1.29 -0.70 1.35; In 0.47 1.22 -1.76; In -1.53 -1.37 -0.89; O -1.47 0.17 -2.42; O -1.23 2.42 -1.00; O 2.82 -0.63 0.19; O -1.15 -2.60 0.76; O -2.99 0.04 0.08; Zn -2.24 1.21 1.58; O 0.26 -2.46 -1.69; O 1.55 0.92 2.43; O 2.08 2.21 -0.74; Zn 2.89 1.32 0.91; O -1.65 -0.04 2.93; O 2.19 0.02 -2.55; In 2.43 -1.99 -1.37; O 0.97 -1.85 2.78", "its_own_atoms'_wavenumbers_cm⁻¹": [398, 310, 185], "formation_energy_eV": {"r²SCAN": -1.36, "HSE06": -1.23, "DD-PBE0": -0.92, "HISS": -0.96, "HSE06, relaxed": -1.2}, "of_which_the_images'_correction_in_r²SCAN_eV": 0.09, "to_add_for_a_free_energy_eV": {"against": "1 bar of F₂ and 0.2 bar of O₂", "100 °C": -0.07}}, {"charge": "−1", "starting_structures": "44, of which 33 shared their charge with a band, or had no bond to hold it", "it_is": "a fluoride ion, with two electrons trapped near it", "its_anions": [{"atom": "F", "its_metals_(and_how_many_O_each_has)": "In at 2.06 Å (2 O), In at 2.13 Å (5 O)", "Bader_charge_e": -0.79}], "trapped_electrons": {"of_the_highest_filled_level": "In with 2 O has 22% (and gains 0.75 e), In with 4 O has 8% (and gains 0.28 e)", "closest_of_those_metals": "In–In at 2.80 Å, against 4.53 in the perfect film"}, "from_the_chosen_site_Å": 0.8, "film's_change": {"furthest_move": "In by 1.72 Å", "move_over_0.5_Å": "2 In, 5 Zn, 8 O and 1 Ga", "bonds_broken": "6 In–O, 1 Ga–O and 3 Zn–O", "bonds_made": "3 In–O and 5 Zn–O"}, "atoms_within_3.5_Å_xyz": "F 0.00 0.00 0.00; In 0.16 2.01 0.45; In -1.77 -1.02 -0.62; O -0.05 -2.22 -1.42; O 2.69 -0.07 0.42; In 2.07 -1.49 -1.07; O -1.53 -2.18 1.14; Zn 2.00 0.11 2.23; O -2.15 0.45 -2.15; O -1.58 2.70 -0.55; O -3.27 0.37 0.47; O 1.87 2.70 -0.59; O 2.21 0.14 -2.51; O 0.98 -1.33 2.95", "its_own_atoms'_wavenumbers_cm⁻¹": [472, 270, 108], "trapped_electrons'_Kohn–Sham_level_from_the_conduction_edge_eV": {"r²SCAN": -0.17, "HSE06": -0.73, "DD-PBE0": -1.41, "HISS": -1.23, "HSE06, relaxed": -0.74}, "formation_energy_eV": {"r²SCAN": 1.83, "HSE06": 1.56, "DD-PBE0": 1.25, "HISS": 1.32, "HSE06, relaxed": 1.53}, "of_which_the_images'_correction_in_r²SCAN_eV": 0.07, "to_add_for_a_free_energy_eV": {"against": "1 bar of F₂ and 0.2 bar of O₂"}}], "between_the_charges'_forms_in_r²SCAN_Å": {"+1 and −1": 0.6}, "levels_from_the_conduction_edge_eV": {"(+1/−1)": {"r²SCAN": 1.59, "HSE06": 1.39, "DD-PBE0": 1.08, "HISS": 1.14, "HSE06, relaxed": 1.37}}, "stablest_of_these_charges_at_the_conduction_edge,_before_any_hop": {"r²SCAN": "+1", "HSE06": "+1", "DD-PBE0": "+1", "HISS": "+1", "HSE06, relaxed": "+1"}, "those_methods_agree_on_it": true, "formation_energy_of_this_site's_bare_vacancy,_before_any_settling_elsewhere,_by_charge_eV": {"+2": {"r²SCAN": 3.16, "HSE06": 3.22, "DD-PBE0": 3.88, "HISS": 4.25, "HSE06, relaxed": 3.28}, "0": {"r²SCAN": 3.38, "HSE06": 3.13, "DD-PBE0": 3.16, "HISS": 3.59}}, "energy_of_filling_it_from_½F₂,_with_electrons_at_the_conduction_edge_eV": {"from charge 0 to +1": {"r²SCAN": -4.74, "HSE06": -4.36, "DD-PBE0": -4.07, "HISS": -4.55}, "from charge +2 to +1": {"r²SCAN": -4.52, "HSE06": -4.45, "DD-PBE0": -4.79, "HISS": -5.21, "HSE06, relaxed": -4.48}}, "if_it_parts_into_that_vacancy_and_a_distant_ion": {"added_ions_compared_in_this_cell": 2, "formation_energy_of_the_lowest_at_−1_eV": {"r²SCAN": -2.87, "HSE06": -2.76, "DD-PBE0": -3.1, "HISS": -3.39, "HSE06, relaxed": -2.8}, "its_sum_with_the_neutral_vacancy's_eV": {"r²SCAN": 0.52, "HSE06": 0.37, "DD-PBE0": 0.05, "HISS": 0.2}, "that_sum_over_the_searched_form_at_−1_eV": {"r²SCAN": -1.31, "HSE06": -1.19, "DD-PBE0": -1.2, "HISS": -1.12}, "level_(+1/−1)_with_that_sum,_from_the_conduction_edge_eV": {"r²SCAN": 0.94, "HSE06": 0.8, "DD-PBE0": 0.48, "HISS": 0.58}}, "notes": ["At charge −1, in r²SCAN, the highest filled level lies over the conduction edge or within 0.3 eV of it, so in a larger cell the band may take its electrons.", "In r²SCAN, HSE06, DD-PBE0, HISS and relaxed HSE06 it's a shallow donor here, unless the ion can leave its site behind, and this form at −1 is at most metastable."], "note_on_the_runs": "A run of rough relaxations has up to four, with the time of all and the steps of the longest.", "run_times": ["rough r²SCAN relaxations of a search, in our DFT code, 29 runs (168 atoms): 125 to 2,005 s each on 4 vCPUs (AMD EPYC, Intel Xeon).", "relaxations with a learned potential, and not DFT (168 atoms): 7 s on one shared H100.", "r²SCAN relaxation and single point, in our DFT code, 5 runs (168 atoms): 150 to 780 s each on 8 vCPUs (AMD EPYC, Intel Xeon).", "single points in HSE06, DD-PBE0, HISS, with the search for lower states, in our DFT code, 2 runs (168 atoms): 39 to 67 s each on one H100.", "HSE06 relaxation and single point, in our DFT code, 2 runs (168 atoms): 29 to 34 s each on one H100.", "r²SCAN force constants by finite differences, in our DFT code, 3 runs (168 atoms): 171 to 427 s each on 8 vCPUs (AMD EPYC, Intel Xeon).", "the molecule F₂ in each method, with its modes, in our DFT code (2 atoms): 210 s on 8 vCPUs (AMD EPYC 9755).", "the molecule O₂ in each method, in our DFT code (2 atoms): 43 s on one H200.", "rough r²SCAN relaxations of a search, in our DFT code (168 atoms): 57 s on 8 vCPUs (AMD EPYC).", "single points in HSE06, DD-PBE0, HISS, with the search for lower states, in our DFT code (168 atoms): 61 s on one H200.", "HSE06 relaxation and single point, in our DFT code (168 atoms): 23 s on one H200.", "single points in r²SCAN, HSE06, DD-PBE0, HISS, with the search for lower states, in our DFT code (168 atoms): 125 s on one H200.", "single points in HSE06, with the search for lower states, in our DFT code (168 atoms): 42 s on one H200."]}